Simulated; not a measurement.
{"formula": "Hf2FeCu", "space_group": "Fm-3m", "property": "optical response and colour of a metal", "method": {"name": "r²SCAN", "program": "dft", "known_error": "In our tests on 21 metals, its reflectance near 633 nm missed the measured one by 4 percentage points in the median, but by 19 to 28 in copper, TiN and AuAl₂, and in an earlier test by 38 in VN."}, "notes": ["The spectrum is that of independent particles, without local fields or spin–orbit coupling. The free electrons' damping isn't calculated, but taken as 0.1 eV. The transitions between bands are smeared by 0.1 eV, and their lifetimes, which would smooth peaks and dips, are left out.", "A reflectance is a flat surface's at normal incidence, and the colour is that of its mirror reflection in daylight. They and ε are means over polarisations. The film is free-standing and has that mean ε, and the sunlight is AM1.5G. The sphere is far smaller than the wavelength, and a value for a range is a mean over photon energy. The dip is the lowest clear local minimum from 390 to 750 nm, and its place is only rough.", "r²SCAN puts the filled d bands of Cu too high, so any transitions from them begin too low, in a true metal by some tenths of an eV. These are the figures of the magnetic order that is given, and can change much with that order. The plasma energy and colour can be far off if the moments are false.", "The lowest plasmon is taken as the first energy at which ε₁ rises through zero with an ε₂ under 2, or under 5 if that zero is sharp. The strongest peak of energy loss can lie far higher. Over 8 eV ε₁ often grazes zero, so the plasmon can be many eV wide, and another zero could have counted. Its energy hasn't been tested against measurement.", "The remaining notes are on the crystal's structure and ground state.", "r²SCAN puts the magnetic metals Cr, Fe and Co too low in energy beside many of their compounds, so one that has been made can seem unstable, most of all where that element is among its competing phases.", "r²SCAN can give a metal moments that are too large, or that the real one lacks, and can choose the wrong order."], "structure": {"cell": {"a": 6.382}, "sites": [["Hf", "8c", 0.25, 0.25, 0.25], ["Fe", "4a", 0, 0, 0], ["Cu", "4b", 0.5, 0.5, 0.5]], "relaxed_in": "r²SCAN", "starting_structure": "a calculated one from the Alexandria database"}, "values": {"unscreened_plasma_energy_of_free_electrons_eV": 4.41, "lowest_plasmon_eV": 15.64, "interband_onset_eV": null, "reflectance_percent": {"450 nm": 43, "550 nm": 47, "633 nm": 51, "650 nm": 51}, "permittivity_at_633_nm": {"ε1": -0.23, "ε2": 17}, "dip_in_reflectance": {"wavelength_nm": 390, "reflectance_percent": 39}, "interband_ε2": {"0.5 eV": 73, "0.75 eV": 36, "1 eV": 26, "1.25 eV": 22, "1.5 eV": 17, "2 eV": 16, "3 eV": 11, "5 eV": 11}, "plasmonic_quality_−ε1/ε2_at_633_nm": 0.01, "colour_CIELAB": {"L*": 75, "a*": 1, "b*": 5, "C*": 5}, "sunlight_absorbed_by_an_opaque_piece_percent": 44, "daylight_through_a_10_nm_film_percent": 30, "absorption_of_a_small_sphere_in_water_um2_per_um3": {"400 to 700 nm": 17, "700 to 1350 nm": 6.6}, "mean_interband_ε2_from_800_to_2500_nm": 30}, "ground_state": {"method": "r²SCAN", "program": "dft", "energy_above_hull_meV_per_atom": 80, "magnetic_order": "ferrimagnetic"}, "notes_on_the_results": {"notes": ["The mean ε₁ first rises through zero at 1.58 eV, but with an ε₂ of 19 that is too damped to count as a plasmon. The lowest zero that is sharp, or has little loss, is the plasmon at 15.64 eV.", "Up to 8 eV, the mean ε₂ of the transitions between bands has a local peak of 14 at 3.8 eV. It is already over 1 at 0.3 eV, the lowest energy that is looked at, so no onset is given. A clear window, in which it stays under 1 just above the plasmon, is looked for only where the plasmon lies under 5 eV.", "The absorption of a small sphere of it in water has no strong, clear peak between 0.5 and 5 eV, but rises to 48 μm² per μm³ by 5 eV. The sphere's plasmon needs ε₁ near −3.5 and a small ε₂."]}, "run_times": {"this_property": ["r²SCAN single point with independent-particle optics (4 atoms, 15×15×15 k-mesh, 80 bands, k·p interpolation between the k-points, spin-polarised): 92 s on 4 vCPUs (AMD EPYC)."]}}